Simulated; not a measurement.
{"formula": "C16H14O6Zn", "space_group": "P2_1", "property": "effective masses", "method": {"name": "r²SCAN+rVV10 without spin–orbit coupling or phonons, as the bare bands' conductivity masses, averaged over each edge's carriers at 300 K", "program": "The DFT code and BoltzTraP2 26.3.1"}, "notes": ["A carrier's mass is the harmonic mean over directions.", "The distance to the next band is the least at one k-point, among the states within 0.1 eV of the edge.", "A density-of-states mass gives the effective density of states at 300 K, and can lie under the conductivity mass where a band isn't parabolic.", "Values are capped at 50 mₑ. A heavier mass is only rough, and the interpolation's noise can make it far too light.", "Coordinates of k are in the reciprocal axes of the conventional cell.", "The remaining notes are on the crystal's structure and ground state.", "The gap in r²SCAN+rVV10 is typically 20 to 30% too narrow, by our tests."], "caution": "Some of these results are doubtful; see the notes after them.", "values": {"electron_mass_mₑ": 8.1, "electron_masses_by_direction_mₑ": {"along b": 5.3, "along a": 5.8, "normal to the ab plane": "over 50"}, "electron_mass_within_layers_mₑ": 9.8, "electron_density_of_states_mass_mₑ": 7.8, "effective_density_of_conduction_states_at_300_K_per_cm3": 5.5e+20, "conduction_bottom_at": "near k = (0.33, 0, 0)", "distance_to_the_next_conduction_band_eV": 0.0, "hole_mass_mₑ": 15, "hole_masses_by_direction_mₑ": {"along a": 7.1, "along b": 20, "normal to the ab plane": "over 50"}, "hole_mass_within_layers_mₑ": 30, "hole_density_of_states_mass_mₑ": 8.5, "effective_density_of_valence_states_at_300_K_per_cm3": 6.2e+20, "valence_top_at": "zone-boundary point k = (0.5, 0, −0.5)", "distance_to_the_next_valence_band_eV": 0.0}, "structure": {"cell": {"a": 5.438, "b": 7.785, "c": 15.788, "beta": 97.69}, "sites": [["Zn", "2a", 0.0051, -0.007, 0.074], ["H", "2a", 0.0303, 0.3519, 0.5915], ["H", "2a", 0.1311, 0.8387, 0.5276], ["H", "2a", 0.2198, 0.6695, 0.2507], ["H", "2a", 0.2183, 0.1991, 0.9318], ["H", "2a", 0.1666, 0.1518, 0.3469], ["H", "2a", 0.2413, 0.7537, 0.8087], ["H", "2a", 0.2547, 0.3473, 0.7356], ["H", "2a", 0.3407, 0.8379, 0.6731], ["H", "2a", 0.3898, 0.3412, 0.8936], ["H", "2a", 0.3394, 0.2888, 0.0978], ["H", "2a", 0.4323, 0.6727, 0.3969], ["H", "2a", 0.3468, 0.3835, 0.2003], ["H", "2a", 0.3846, 0.1558, 0.492], ["H", "2a", 0.373, 0.514, 0.1094], ["C", "2a", 0.0497, 0.9126, 0.5749], ["C", "2a", 0.0727, 0.0044, 0.7211], ["C", "2a", 0.1706, 0.9108, 0.6581], ["C", "2a", 0.1446, 0.5988, 0.3005], ["C", "2a", 0.1708, 0.5048, 0.4484], ["C", "2a", 0.2014, 0.8557, 0.9318], ["C", "2a", 0.2063, 0.4182, 0.6032], ["C", "2a", 0.2635, 0.5984, 0.3835], ["C", "2a", 0.2978, 0.8688, 0.8457], ["C", "2a", 0.3027, 0.5036, 0.5364], ["C", "2a", 0.2934, 0.9892, 0.2105], ["C", "2a", 0.3324, 0.4153, 0.6855], ["C", "2a", 0.3429, 0.0865, 0.3612], ["C", "2a", 0.4395, 0.9986, 0.2959], ["C", "2a", 0.4223, 0.3904, 0.1399], ["C", "2a", 0.4685, 0.0881, 0.4433], ["O", "2a", 0.0871, 0.0683, 0.197], ["O", "2a", 0.1596, 0.9965, 0.9679], ["O", "2a", 0.1749, 0.7126, 0.9654], ["O", "2a", 0.1803, 0.0172, 0.8036], ["O", "2a", 0.2584, 0.3222, 0.9302], ["O", "2a", 0.3641, 0.9013, 0.1506]], "relaxed_in": "r²SCAN+rVV10", "starting_structure": "a measured one from the Crystallography Open Database"}, "ground_state": {"method": "r²SCAN+rVV10", "program": "dft", "energy_above_hull_meV_per_atom": 160, "magnetic_order": "none"}, "notes_on_the_results": {"notes": ["Electrons, whose edge lies at a point near k = (0.33, 0, 0): 5.30 mₑ along b, 5.81 along a and 110 normal to the ab plane, with a harmonic mean of 8.12. Within the layers the mass runs from 5.30 mₑ along b to 61 at 12° from the normal to the ab plane, with a harmonic mean of 9.75, or 9.58 with the heavier counted as 50. Their density-of-states mass, with all bands and valleys, is 7.84 mₑ. At the edge's own wavevector, the next band lies 0.19 eV higher. Among the states within 0.1 eV of the edge, that vertical distance falls to zero.", "Holes, whose edge lies at the zone-boundary point k = (0.5, 0, −0.5): 7.13 mₑ along a, 19.6 along b and 100 normal to the ab plane, with a harmonic mean of 14.9. Within the layers the mass runs from 19.6 mₑ along b to 61 at 12° from the normal to the ab plane, with a harmonic mean of 29.7, or 28.2 with the heavier counted as 50. Their density-of-states mass, with all bands and valleys, is 8.47 mₑ. At the edge's own wavevector, the next band lies 0.08 eV lower. Among the states within 0.1 eV of the edge, that vertical distance falls to zero.", "The remaining notes are on the crystal's structure and ground state.", "Its volume ends 6% smaller than in the measured structure from which it began. The calculation leaves out thermal and zero-point expansion."], "on_the_method": {"known_error": "We have no test on bands as narrow as its electrons' and holes', whose masses depend strongly on the functional, and whose real carriers often hop as small polarons."}}, "run_times": {"this_property": ["r²SCAN+rVV10 single point with band energies, 6 runs (74 atoms, 16 k-points): from 13 s (bands at 1 k-point) to 4.5 min (bands at 320 k-points) on 16 vCPUs, summing to 11 min.", "BoltzTraP2, band interpolation and Boltzmann transport (74 atoms, 4 bands, 279 irreducible k-points): 3 s on 4 vCPUs (AMD EPYC).", "Together these used 2.8 vCPU-hours."]}}